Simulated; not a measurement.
{"formula": "PbTe", "space_group": "Fm-3m", "property": "point defect", "of": {"defect": "Bi on Pb's site"}, "method": {"name": "HSE06 supercell at one k-point, with the atoms held where r²SCAN+rVV10 left them after a search in PBEsol, and corrected for its size", "program": "VASP 6.6.1, with our DFT code for the band gap and the permittivities, and pydefect 0.10.1 for the correction", "known_error": "Twenty donors' levels were 0.13 eV from measured ones on average, but the eight deeper than 0.1 eV were 0.3 off and the worst 1.2."}, "notes": ["Charges from +1 to −1 were calculated, in a supercell of 54 atoms whose images lie 13.8 Å apart. There, at one mean-value k-point, away from Γ, VASP relaxed seven defect structures with PBEsol, and then, with r²SCAN+rVV10, the best at each charge that the defect held. A relaxation stops, often at its first step in the second functional, once it is predicted to gain under 4 meV more in the first or 8 meV in the second, and that gain is counted. One that runs out of steps may have up to 50 meV left. The size correction (after Kumagai and Oba) uses a static permittivity of over 200.", "Only the nearest neighbours are listed, so longer bonds may be left out.", "A shallow level's depth isn't the hybrid's own, since the model takes its mass and permittivity from the study in r²SCAN.", "The remaining notes are on the crystal's structure and ground state.", "The ground state's two gaps alone don't show whether spin–orbit coupling has inverted the bands.", "Without spin–orbit coupling, the gap in r²SCAN+rVV10 of a compound of Pb, Bi or Po can be far wider than the real one, as it is in PbTe and Bi₂Te₃.", "With spin–orbit coupling a gap in r²SCAN+rVV10 is usually too narrow, unless the bands are inverted, so it needn't be nearer the real one than the gap without."], "caution": "Some of these results are doubtful; see the notes after them.", "structure": {"cell": {"a": 6.49}, "sites": [["Pb", "4a", 0, 0, 0], ["Te", "4b", 0.5, 0.5, 0.5]], "relaxed_in": "r²SCAN+rVV10", "starting_structure": "a calculated one from the Materials Project"}, "values": {"host_band_gap_eV": 1.15, "stable_charges": [1, 0], "transition_levels": [{"charges": "+1/0", "above_valence_band_eV": 1.15, "below_conduction_band_eV": 0.0, "kind": "shallow donor"}]}, "ground_state": {"method": "r²SCAN+rVV10", "program": "our DFT code", "energy_above_hull_meV_per_atom": 0, "magnetic_order": "none"}, "repeats": [{"of": "the study of a defect in HSE06", "report": ["Our DFT code repeated one HSE06 run for each charge that counts, on the structure that was picked from VASP's runs, with its own PAW files. Counting from the valence-band top, it has (+1/0) shallow, under 0.01 eV from the conduction-band bottom by a hydrogen-like model (shallow, under 0.01 eV from the conduction-band bottom by a hydrogen-like model). VASP's values are in brackets. Any hydrogen-like estimate comes from our DFT code's own mass. The gap, the step from the supercell's k-point to the true valence-band top and the permittivity weren't repeated. Our DFT code's orbitals weren't examined, so VASP's runs decide which states count. A shallow level is a hydrogen-like estimate, and the search for a deeper state wasn't repeated.", "VASP finds no acceptor level, and the states that our DFT code repeated give none.", "The repeat doesn't remove any doubt that the notes give."], "run_times": {"this_calculation": ["Our DFT code, HSE06 single point, 2 runs (54 atoms, 1 k-point): 1.8 min and 2.0 min (charged cell) on 16 vCPUs (AMD EPYC).", "pydefect, finite-size charge corrections: 2 s on 4 vCPUs (AMD EPYC).", "Our DFT code, r²SCAN+rVV10 single point with band energies (2 atoms, 7×7×7 k-mesh, bands at 26 k-points): 4 s on 4 vCPUs (AMD EPYC).", "Together these used 61 vCPU-minutes."]}}], "notes_on_the_results": {"notes": ["VASP then ran HSE06 on two of the defect's structures and on the perfect cell, with the atoms held. Those are the states that were stable in r²SCAN or might become so, and the hybrid hasn't tested any other charge. The valence-band top is the perfect cell's highest level, moved by r²SCAN's step from its k-point to the true top, and the gap of 1.1 eV is HSE06's by our DFT code. These values leave out spin–orbit coupling, which narrows the ground state's gap by 0.93 eV.", "As the Fermi level rises through the gap, the defect's charge goes from +1 to 0. (+1/0) is shallow: no deeper state of its electron was found, and a hydrogen-like model with a calculated band mass of 0.18 free-electron masses binds it by under 0.01 eV. No negative state was found to be stable in the gap.", "Counting from the valence-band top, the study from r²SCAN+rVV10's energies, in the same gap, has (+1/0) shallow, under 0.01 eV from the conduction-band bottom by a hydrogen-like model.", "At a charge of +1, it has 6 Te at 3.15 to 3.18 Å, where Pb had 6 Te at 3.25 Å.", "In HSE06 some of the charge is in a band at a charge of 0, so that state is left out.", "Spin–orbit coupling is left out, and could move a level in the 6p shell of Bi by half an eV or more, though hardly one in its 6s shell. At a charge of −1 the extra electrons spread widely from each of the search's usual starting structures that settled in PBEsol, whose conduction band lies too low. So three distorted starting structures were relaxed again at a k-point where that band lies 0.48 eV higher. None gave a settled structure with those electrons localised in the gap. A DX centre isn't ruled out.", "These further numbers aren't settled. A state at a charge of 0 isn't counted, since some of the charge is in a band. If it is counted, then by HSE06's own states, at +1 and 0, (+1/0) lies 0.01 eV inside the conduction band. The energy of so spread an electron depends on the cell. At its one k-point, the perfect crystal's lowest empty level lies 0.28 eV above the conduction-band bottom, and the electron gains up to 0.07 eV by exchange with itself.", "The remaining notes are on the crystal's structure and ground state.", "The crystal's relaxation began in space group Pnma with 8 atoms in the primitive cell, and ended within 0.03 Å of the higher symmetry of space group Fm-3m."]}, "run_times": {"this_property": ["Our DFT code, r²SCAN single point, 2 runs (2 atoms): 5 s (5×5×5 k-mesh) and 5 s (8×8×8 k-mesh) on 4 vCPUs (AMD EPYC).", "Our DFT code, r²SCAN single point with band energies, 3 runs (2 atoms): from 5 s (7×7×7 k-mesh, bands at 4 k-points) to 6 s (5×5×5 k-mesh, bands at 13 k-points) on 4 vCPUs (AMD EPYC), summing to 17 s.", "Our DFT code, HSE06 single point with band energies (2 atoms, 6×6×6 k-mesh, bands at 1 k-point): 8 s on 16 vCPUs (AMD EPYC).", "Our DFT code, r²SCAN DFPT Γ-point phonons, permittivity and Born charges with their ground state (2 atoms, 7×7×7 k-mesh, 11×11×11 k-mesh for the density and further k-points of its own for the field's response): 56 s on 4 vCPUs (AMD EPYC).", "Our DFT code, r²SCAN DFPT Γ-point phonons with their ground state (2 atoms, 11×11×11 k-mesh): 16 s on 4 vCPUs (AMD EPYC).", "pydefect, finite-size charge corrections, 7 runs: 2 s each on 4 vCPUs (AMD EPYC), summing to 14 s.", "Its runs, timed or not, include those on the perfect crystal, and the semilocal search for the defect's structures."]}}